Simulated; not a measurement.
{"formula": "C22H28N2O4", "space_group": "P-1", "property": "spin–orbit splittings at the band edges", "method": {"name": "r²SCAN with spin–orbit coupling", "program": "dft", "known_error": "In our tests on 11 semiconductors with no atom heavier than tellurium, r²SCAN's split-off energies were typically 5% under the measured ones (in Carrier and Wei, arXiv:cond-mat/0403409), while its gaps are usually too narrow, and its spin splittings have had only one test against measurement (Sakano et al., arXiv:1205.3005)."}, "notes": ["The bands, and so the gap, were made self-consistent with spin–orbit coupling, with no atom moved.", "The crystal has an inversion, which with time reversal keeps every level twofold, so no band's spins are split.", "Coordinates of k are in the reciprocal axes of the conventional cell.", "The remaining notes are on the crystal's structure and ground state.", "In a crystal of molecules, the gap in r²SCAN+rVV10 was typically 35 to 45% narrower than by G₀W₀ in our tests."], "values": {"r²SCAN_gap_without_the_coupling_eV": 2.72, "r²SCAN_gap_with_the_coupling_eV": 2.72, "valence_top_at": "near k = (0.38, −0.46, 0.04)", "conduction_bottom_at": "zone-boundary point k = (0.5, 0, −0.5)", "valence_spin_splitting_meV": 0, "valence_spin_splitting_coefficient_α_eV_Å": 0, "conduction_spin_splitting_meV": 0, "conduction_spin_splitting_coefficient_α_eV_Å": 0}, "structure": {"cell": {"a": 6.761, "b": 6.849, "c": 10.541, "alpha": 92.81, "beta": 99.28, "gamma": 101.68}, "sites": [["C", "2i", 0.012, 0.1618, 0.3465], ["C", "2i", 0.052, 0.6609, 0.677], ["C", "2i", 0.1042, 0.5003, 0.0399], ["C", "2i", 0.1163, 0.0234, 0.701], ["C", "2i", 0.1532, 0.2936, 0.0363], ["C", "2i", 0.2485, 0.6674, 0.7488], ["C", "2i", 0.2687, 0.5454, 0.4224], ["C", "2i", 0.3084, 0.0308, 0.7719], ["C", "2i", 0.363, 0.7662, 0.4405], ["C", "2i", 0.3775, 0.8539, 0.7964], ["C", "2i", 0.4195, 0.1396, 0.132], ["H", "2i", 0.0395, 0.1876, 0.0766], ["H", "2i", 0.0653, 0.1609, 0.6816], ["H", "2i", 0.1089, 0.5557, 0.1398], ["H", "2i", 0.1616, 0.1657, 0.403], ["H", "2i", 0.1455, 0.2388, 0.9358], ["H", "2i", 0.2242, 0.6025, 0.0027], ["H", "2i", 0.2757, 0.477, 0.5144], ["H", "2i", 0.29, 0.8435, 0.5066], ["H", "2i", 0.3205, -0.0086, 0.1005], ["H", "2i", 0.3453, 0.4663, 0.3585], ["H", "2i", 0.3472, 0.8322, 0.3482], ["H", "2i", 0.4088, 0.1734, 0.8089], ["H", "2i", 0.4524, 0.5373, 0.8243], ["H", "2i", 0.4737, 0.2094, 0.5206], ["O", "2i", 0.0587, 0.5257, 0.3636], ["O", "2i", 0.3079, 0.4954, 0.7692], ["N", "2i", 0.3577, 0.3012, 0.1074]], "relaxed_in": "r²SCAN+rVV10", "starting_structure": "a measured one from the Crystallography Open Database"}, "ground_state": {"method": "r²SCAN+rVV10", "program": "dft", "energy_above_hull_meV_per_atom": 173, "magnetic_order": "none"}, "notes_on_the_results": {"notes": ["Without the coupling, neither edge is a threefold level that lies clear of the other bands, so no split-off energy is given."]}, "run_times": {"this_property": ["r²SCAN single point, 2 runs (56 atoms): 7 s (24 k-points) and 16 s (90 k-points) on 16 vCPUs (AMD EPYC).", "r²SCAN single point with band energies, 2 runs (56 atoms, 24 k-points): 8 s (bands at 45 k-points) and 21 s (bands at 111 k-points) on 16 vCPUs (AMD EPYC).", "r²SCAN+SOC single point with band energies (56 atoms, 24 k-points, with a search for the band edges over many further k-points): 25 s on 16 vCPUs (AMD EPYC).", "Together these used 21 vCPU-minutes."]}}